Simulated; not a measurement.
{"formula": "Ba2RhCu", "space_group": "P6_3/mmc", "property": "plasma frequency and Fermi velocity", "method": {"name": "r²SCAN+rVV10", "program": "The DFT code and BoltzTraP2 26.3.1", "known_error": "In our tests on 28 metals, its plasma frequencies missed the measured ones by 13% in the median and were mostly too high, most of all in the magnets Fe and FeSn, at 1.7 and 2.6 times the measured."}, "notes": ["BoltzTraP2 interpolated the bands from 455 irreducible k-points. The sums over the Fermi surface are at 300 K, without spin–orbit coupling. The plasma frequency is Drude's, unscreened. All electrons are taken to have one mean free path λ, which isn't calculated. Correlations that make electrons heavier are left out."], "structure": {"cell": {"a": 4.37, "c": 16.66}, "sites": [["Ba", "4f", "1/3", "2/3", 0.6284], ["Rh", "2c", "1/3", "2/3", 0.25], ["Cu", "2b", 0, 0, 0.25]], "relaxed_in": "r²SCAN+rVV10", "starting_structure": "a calculated one from the Open Quantum Materials Database"}, "values": {"plasma_frequency_eV": 2.05, "rms_fermi_velocity_1e5_m_per_s": 4.24, "resistivity_times_mean_free_path_1e-16_ohm_m2": 52.3, "lowest_plasma_frequency_eV": 1.76, "highest_plasma_frequency_eV": 2.51, "resistivity_times_mean_free_path_along_best_axis_1e-16_ohm_m2": 35.9, "resistivity_times_mean_free_path_along_worst_axis_1e-16_ohm_m2": 67.7}, "ground_state": {"method": "r²SCAN+rVV10", "program": "dft", "energy_above_hull_meV_per_atom": 0, "magnetic_order": "none"}, "notes_on_the_results": {"notes": ["The plasma frequency is 1.76 eV in the ab plane and 2.51 along c, with a root mean square of 2.05. On their own k-mesh, these sums have 0.31 states per eV and atom at the Fermi level.", "The resistivity times λ is 67.7 × 10⁻¹⁶ Ω m² in the ab plane and 35.9 along c, with a harmonic mean of 52.3."]}, "run_times": {"this_property": ["r²SCAN+rVV10 single point with band energies (8 atoms, 243 k-points, bands at 32 k-points): 20 s on 4 vCPUs (AMD EPYC).", "r²SCAN+rVV10 single point with band energies, 6 runs (8 atoms, 243 k-points): from 9 s (bands at 81 k-points) to 21 s (bands at 455 k-points) on 16 vCPUs (AMD EPYC), summing to 96 s.", "BoltzTraP2, band interpolation and Boltzmann transport, 4 runs (8 atoms, 6 bands): from 4 s (32 irreducible k-points) to 4 s (455 irreducible k-points) on 4 vCPUs (AMD EPYC), summing to 16 s.", "Together these used 28 vCPU-minutes."]}}